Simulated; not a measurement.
{"formula": "Nb6MnFe", "space_group": "I4/mmm", "property": "magnetic ground state among collinear orders", "method": {"name": "r²SCAN", "program": "dft", "known_error": "On metals of V to Ni other than oxides and halides in our tests, it told rightly whether a magnet has a net moment or is an antiferromagnet in 82 of 96, made strong magnets' net moments 14% too large on average, and gave moments to 13 of 22 that have no magnetic order. Its competing phases and elements may have used any of our builds. Put on one zero, their energies agreed within 0.13 meV per atom in nine of ten, but about one magnetic run in fifty ended in another state."}, "notes": ["The moments are spins alone, and a site's is that within a sphere whose radius is about 0.4 of its atom's shortest bond.", "A label such as Nb2 counts that element's sites, in the structure's order.", "r²SCAN puts the magnetic metals Cr, Fe and Co too low in energy beside many of their compounds, so one that has been made can seem unstable, most of all where that element is among its competing phases.", "Plain r²SCAN's moments in the antiferromagnetic metals that we tested were about right where the measured ones are large, but 1 to 2 μB too high where those are about 2 μB or less. Plain r²SCAN also gives moments, small or large, to many metals that have no magnetic order."], "caution": "Some of these results are doubtful; see the notes after them.", "structure": {"cell": {"a": 4.568, "c": 12.764}, "sites": [["Nb", "4e", 0, 0, 0.2475], ["Nb", "8g", 0, 0.5, 0.1205], ["Mn", "2a", 0, 0, 0], ["Fe", "2b", 0, 0, 0.5]], "relaxed_in": "r²SCAN", "starting_structure": "a calculated one from the Alexandria database"}, "values": {"magnetic_order": "antiferromagnetic", "kind_of_order_is_decided_in_this_method": true, "net_moment_μB_per_formula_unit": 0.0, "site_moments_μB": {"Nb2": [0.48, -0.48], "Mn": [2.78, -2.78], "Fe": [2.32, -2.32]}, "list_of_orders": [{"order": "the ground state's order (spins opposed in none of the Fe–Mn pairs at 3.23 Å, none of the Mn–Mn pairs at 4.56 Å and all of the Fe–Mn pairs at 6.35 Å)", "energy_meV_per_magnetic_atom": -13.5}, {"order": "parallel spins", "energy_meV_per_magnetic_atom": 0}, {"order": "spins opposed in half of the Fe–Mn pairs at 3.23 Å, all of the Mn–Mn pairs at 4.56 Å and none of the Fe–Mn pairs at 6.35 Å", "energy_meV_per_magnetic_atom": 54}]}, "ground_state": {"method": "r²SCAN", "program": "dft", "energy_above_hull_meV_per_atom": 73}, "notes_on_the_results": {"notes": ["By their coarse meshes of k-points, the list's energies can be several meV off.", "Spins are parallel out to 4.57 Å, and opposed in all of the Fe–Mn pairs at 6.38 Å and in none of the Fe–Fe pairs at 6.46 Å. The spins form alternating (001) layers, 6.4 Å apart.", "This is the lowest state found from 16 collinear starts. The list's distances and energies, per Mn or Fe atom, are from rougher runs with fewer k-points, on the structure relaxed from parallel spins. With the two compared states relaxed and with the full k-points, this state lies 23 meV per Mn or Fe atom below parallel spins. The list leaves out further states, from +62 up."]}}